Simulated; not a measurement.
{"formula": "Ti4AuGaC2", "space_group": "P-6m2", "property": "magnetic moments under pressure", "method": {"name": "r²SCAN, from cells of slightly less and more volume with the shape and atoms relaxed, at 0 K", "program": "dft", "known_error": "In our tests of r²SCAN on three strongly magnetic metals, the net moment's fall with pressure was within 12% of the measured one in two of them, but three times too small in YFe₂, and in 29 crystals whose d ln m/d ln V was 1 or more, another meta-GGA found no magnetic order in half, and typically differed by a factor of two in the rest."}, "notes": ["The values leave out spin–orbit coupling."], "caution": "The crystal's structure or ground state is in some doubt; see the notes after the results.", "values": {"log_moment_slope_with_log_volume": 3.31, "hydrostatic_bulk_modulus_GPa": 159}, "structure": {"cell": {"a": 3.065, "c": 13.496}, "sites": [["Ti", "2g", 0, 0, 0.3376], ["Ti", "2h", "1/3", "2/3", 0.1666], ["Au", "1a", 0, 0, 0], ["Ga", "1d", "1/3", "2/3", 0.5], ["C", "2i", "2/3", "1/3", 0.2525]], "relaxed_in": "r²SCAN", "starting_structure": "a calculated one from the Open Quantum Materials Database"}, "ground_state": {"method": "r²SCAN", "program": "dft", "energy_above_hull_meV_per_atom": 27, "magnetic_order": "ferromagnetic", "kind_of_order_is_decided_in_this_method": false}, "notes_on_the_results": {"notes": ["With 2% less and more volume (steps of 0.02 in ln V), and the shape and atoms relaxed, in the same magnetic order, the pressure changes by +3.33 and −3.04 GPa, which is a bulk modulus of 159 GPa. Each 1% of volume changes a by 0.33% and c by 0.34%.", "The integral of the spin density's size, which is 0.05 μB per atom, changes by −6.10% when squeezed and by +7.14% when stretched, so d ln m/d ln V is 3.31. The net moment changes by −0.022 and +0.026 μB per formula unit.", "The remaining notes are on the crystal's structure and ground state.", "The magnetic order is undecided, since the lowest states are too close to rank with confidence. DFT often gives a metal weak moments that the real one lacks, so this one's may not be real."]}, "run_times": {"this_property": ["r²SCAN relaxation in a fixed cell, 5 runs (8 atoms, 1,024 k-points, spin-polarised): from 16 s to 23 s (both of those: 3 steps) on 16 vCPUs, summing to 90 s."]}}